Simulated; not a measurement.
{"formula": "SrVO3", "space_group": "P2_1/m", "property": "magnetic ordering temperature, exchange couplings and magnons", "method": {"name": "r²SCAN+U (U = 1 eV on V) fit to collinear orders' energies, with a classical Monte Carlo", "program": "The DFT code and UppASD 6.0.2", "known_error": "On oxides and fluorides with a U it was mostly too low, and came within a quarter of the measured ordering temperature for 7 of 9 in our first test but only 1 of 11 in a second, where it gave 0.1 to 2 times the measured one, and it was far too high for a ferromagnetic iodide."}, "notes": ["These values belong to the calculated collinear order, which may well not be the real one, and another order would have others.", "The couplings are from the energies of collinear orders, with the relaxed crystal held. 17 runs were made, in cells of up to 20 atoms. The k-meshes have 30 to 72 points.", "The Curie–Weiss temperature is much rougher than an ordering temperature, and can have the wrong sign where couplings compete.", "A coupling's neighbours are the number of such pairs that an atom of its first site has, on average.", "With the same couplings, quantum spins S would have mean-field and Curie–Weiss temperatures (S + 1)/S times as large as these classical ones.", "With a U the couplings and magnons may still be too strong. Classical spins order too low, which can hide that in the temperature.", "The remaining notes are on the crystal's structure and ground state.", "r²SCAN+U can choose the wrong magnetic order, or give one to a crystal that really has none.", "A U can give moments to a compound with one d electron that really has none, as it does the metal SrVO₃, and VO₂, whose ions really pair."], "caution": "Some of these results are doubtful; see the notes after them.", "values": {"curie_temperature_K": null, "mean_field_temperature_K": 87, "curie_weiss_temperature_K": 87, "model_keeps_the_order": true, "magnon_bandwidth_meV": 70, "spin_wave_stiffness_meV_Å2": 13, "exchange_stiffness_pJ_per_m": 0.07, "mean_spins_with_what_they_induce_μB": {"V": 1.0}, "chief_couplings": [{"pair": "V–V", "distance_Å": 2.98, "neighbours": 2, "J_meV": 8.7}, {"pair": "V–V", "distance_Å": 4.01, "neighbours": 2, "J_meV": 2.5}, {"pair": "V–V", "distance_Å": 5.86, "neighbours": 2, "J_meV": 0.05}, {"pair": "V–V", "distance_Å": 6.39, "neighbours": 2, "J_meV": 0.05}]}, "structure": {"cell": {"a": 5.842, "b": 4.006, "c": 6.907, "beta": 110.38}, "sites": [["Sr", "2e", 0.0145, 0.25, 0.2623], ["V", "2e", 0.4976, 0.25, 0.8392], ["O", "2e", 0.2082, 0.25, 0.6437], ["O", "2e", 0.5169, 0.25, 0.1178], ["O", "2e", 0.7943, 0.25, 0.8355]], "relaxed_in": "r²SCAN+U (U = 1 eV on V)", "starting_structure": "a calculated one from the Open Quantum Materials Database"}, "ground_state": {"method": "r²SCAN+U", "program": "dft", "energy_above_hull_meV_per_atom": 24, "magnetic_order": "ferromagnetic", "kind_of_order_is_decided_in_this_method": false}, "notes_on_the_results": {"notes": ["They are fitted to E = −Σ J e·e over pairs of unit vectors, so a positive J favours parallel spins. There are 7 couplings, out to 6.9 Å, which take in those of longer bonds. Of the couplings, 3 are too small to tell from none, and taken as none. The fit has no separate term for one bond within that reach. The fit misses the energies by 0.07 meV per spin, where those energies span 18 meV per spin.", "All of one atom's couplings add up to: V +22.5 meV.", "In the model this order is stable against every small turn, so no spiral, canting or other order lies lower.", "In a classical Monte Carlo (UppASD) it orders at 15 K, against 87 K in mean field. Its couplings of over a twentieth of the strongest join the spins only into chains. The Monte Carlo's figure then rests on what little holds the order together, and on the shape of the sample that was simulated, so it isn't given as a value. Whether and where the real crystal orders would also depend on quantum fluctuations and on the anisotropy, which is left out.", "The magnons are from linear spin-wave theory without anisotropy. Their stiffness is the geometric mean of three principal values that run from 2.2 to 150 meV Å².", "The remaining notes are on the crystal's structure and ground state.", "The crystal lies 24 meV per atom above another structure of this formula, one built by analogy with a form of CaVO₃, in space group Cmmm.", "Another structure of this formula, a measured one (COD 1512117) in space group Pm-3m, lies 12 meV per atom below the crystal.", "The magnetic order is undecided, since the lowest states are too close to rank with confidence.", "The gap depends on the order: in r²SCAN+U and on the same k-points, another state, with opposed spins and no net moment, has a gap that is 0.08 eV wider."]}, "run_times": {"this_property": ["r²SCAN+U single point, 14 runs (spin-polarised): from 15 s (10 atoms, 72 k-points) to 24 s (20 atoms, 40 k-points) on 4 vCPUs (AMD EPYC), summing to 4.4 min.", "r²SCAN+U single point, 3 runs (20 atoms, spin-polarised): from 7 s (30 k-points) to 10 s (40 k-points) on 16 vCPUs (AMD EPYC), summing to 27 s.", "UppASD, classical Heisenberg Monte Carlo temperature scan with the model's ground state and spin waves (2 spins and 8 couplings per cell, supercells of some thousands of spins): 29 s on 16 vCPUs (AMD EPYC).", "Together these used 33 vCPU-minutes."]}}